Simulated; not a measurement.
{"formula": "MgMoN2", "space_group": "P6_3/mmc", "property": "point defect", "of": {"defect": "O on N's site"}, "method": {"name": "r²SCAN supercell at one k-point, searched from several starting structures in PBEsol, relaxed in VASP, given its energies by single points in our DFT code, corrected for its size, and set against HSE06's band edges", "program": "VASP 6.6.1 for the supercells' structures, with our DFT code for their energies, our DFT code for the band edges and the permittivity, our DFT code for the search for higher spins, and pydefect 0.10.1 for the correction", "known_error": "Twenty donors' levels were 0.15 eV from measured ones on average, but the seven deeper than 0.1 eV were 0.4 off and the worst 1.4; formation energies were 0.5 eV off for Schottky and Frenkel pairs, nearly all in halides, and a like calculation of neutral oxygen vacancies was 0.8 eV off. All those tests but the oxygen vacancies' had VASP's energies for the supercells, and not our DFT code's. For those energies the cells weren't relaxed again in our DFT code, which would usually change the energies only slightly."}, "notes": ["Charges from +1 to −1 were calculated, in a supercell of 96 atoms whose images lie 10.1 Å apart. There, at one mean-value k-point, away from Γ, VASP relaxed nine defect structures with PBEsol, and then, with r²SCAN, the best at each charge that the defect held. A relaxation stops, often at its first step in the second functional, once it is predicted to gain under 4 meV more in the first or 8 meV in the second, and that gain is counted. One that runs out of steps may have up to 50 meV left. The size correction (after Kumagai and Oba) uses a static permittivity of 11.0 to 17.3 by axis.", "N₂ and O₂ are taken as no richer than at 1000 K and 1 bar, and all else is at 0 K.", "Only the nearest neighbours are listed, so longer bonds may be left out."], "caution": "Some of these results are doubtful; see the notes after them.", "structure": {"cell": {"a": 2.909, "c": 10.527}, "sites": [["Mg", "2a", 0, 0, 0], ["Mo", "2c", "1/3", "2/3", 0.25], ["N", "4f", "1/3", "2/3", 0.6275]], "relaxed_in": "r²SCAN", "starting_structure": "a measured one from the Crystallography Open Database"}, "values": {"host_band_gap_eV": 1.24, "stable_charges": [1, 0], "further_charges_may_be_stable": true, "transition_levels": [{"charges": "+1/0", "above_valence_band_eV": null, "below_conduction_band_eV": null}], "formation_energy_with_fermi_level_at_valence_band_top_eV": {"+1": 0.77, "0": null, "-1": 3.26}, "formation_energy_with_fermi_level_in_mid_gap_eV": 1.39, "growth_for_these_energies": {"favours_the_defect": "most", "chemical_potentials_from_elements_at_0_K_eV": {"O": -3.86, "N": -1.09}, "in_equilibrium_with": ["elemental Mo", "solid Mo₅N₆ (structure by analogy)", "solid MgO from the Materials Project"]}, "unpaired_electrons": {"+1": 0, "0": 1}}, "ground_state": {"method": "r²SCAN", "program": "our DFT code", "energy_above_hull_meV_per_atom": 0, "magnetic_order": "none"}, "notes_on_the_results": {"notes": ["Aligned by the mean electrostatic potential, HSE06's valence-band top lies 0.35 eV below r²SCAN's, and its conduction-band bottom 0.05 eV above r²SCAN's, whose gap is 0.84 eV with the supercell's settings. Unless it is said below, a deep level stays put while those edges move, so its depth changes by that edge's shift.", "The formation energies and levels are from single points in our DFT code with r²SCAN, at the same k-point, on the structures that VASP relaxed: the perfect cell's and the defect's at charges of +1, 0 and −1, and also as the trapped electron distorts it. The elements' energies are our DFT code's too, as the chemical potentials are. The structures, the spins, the orbitals that decide which states count and the relaxation that follows a capture are VASP's. So are r²SCAN's own gap and band edges above.", "It isn't known whether the defect can turn negative.", "At a charge of +1, it has 3 Mg at 2.15 Å, 3 Mo at 2.18 Å and 1 N at 2.63 Å, where N had 3 Mo at 2.12 Å, 3 Mg at 2.15 Å and 1 N at 2.58 Å. At a charge of 0 the defect has the localised electron. 48% of its orbital is on one Mo, with 18% in all on two more Mo and 7% on one O nearby. The first Mo's 5 bonds to N, of 2.11 Å, change by between −0.02 and +0.02 Å, and its bond to O, of 2.18 Å, lengthens by 0.26 Å.", "Where a closed shell's last filled and first empty orbitals lay close in energy and were at least partly localised, our DFT code relaxed it in r²SCAN both without spin and as a triplet. For the charge of −1, where they lay 0.35 eV apart, the triplet was then relaxed in VASP too, and there it lies 0.05 eV lower than the closed shell, and so takes its place. So the spin at −1 is unsure in r²SCAN. No state with opposed spins and no net moment was sought.", "The following capture's numbers are only for information, and aren't settled, since the energy of one of its two charges isn't. At a charge of 0 the defect can capture a hole from the valence-band top, which frees 0.91 eV. The atoms then move, by 1.3 amu^½ Å in mass-weighted distance, and give 0.39 eV to phonons, so the emission peaks at 0.52 eV. Of that relaxation, 0.05 eV is the correction for the cell's size, mostly for the ions' polarisation beyond it. The motion and its forces are only those within the cell. By the forces that set off that motion, the phonons' mean energy is 55 meV, and so the Huang–Rhys factor is 7.2. That makes the band 0.35 eV wide at half its height in the cold, and 0.39 eV at 300 K. The two states' parabolas cross 0.17 eV up, which is the classical barrier to capture without light. Any error in HSE06's gap passes into these energies.", "At a charge of 0 the electron is loosely trapped. In our tests such ones came out up to 1.1 eV deeper than in HSE06, so that charge's energy and levels aren't settled.", "These numbers aren't settled, and are only for information. With the Fermi level at the valence-band top, the formation energy came out at 1.69 eV at a charge of 0. A localised carrier's energy is from an orbital of the distorted cell without it, and moves with its band edge from r²SCAN to HSE06. Counted from the valence-band top, the runs put the level (+1/0) at 0.92 eV.", "The remaining notes are on the crystal's structure and ground state.", "At its size, the gap in r²SCAN is typically 20 to 40% too narrow, by our tests, and can be under half the real one."]}, "run_times": {"this_property": ["Our DFT code, r²SCAN single point, 6 runs: from 4 s (8 atoms, 192 k-points) to 2.1 min (96 atoms, 1 k-point, spin-polarised) on 4 vCPUs, summing to 7.3 min.", "Our DFT code, HSE06 single point with band energies (8 atoms, 243 k-points, bands at 1 k-point): 13 s on 16 vCPUs (AMD EPYC).", "Our DFT code, HSE06 single point (8 atoms, 243 k-points): 11 s on 16 vCPUs (AMD EPYC).", "Our DFT code, r²SCAN single point with band energies, 2 runs (8 atoms, 300 k-points): 5 s (bands at 4 k-points) and 10 s (bands at 22 k-points) on 4 vCPUs.", "Our DFT code, r²SCAN DFPT Γ-point phonons, permittivity and Born charges with their ground state (8 atoms, 243 k-points, 243-point k-mesh for the density and further k-points of its own for the field's response): 12 s on 16 vCPUs (AMD EPYC).", "pydefect, finite-size charge corrections, 15 runs: 2 to 4 s each on 4 vCPUs, summing to 39 s.", "Our DFT code, r²SCAN relaxation of a supercell's atoms, to compare its spins, 2 runs (96 atoms, 1 k-point): 2.4 min (2 steps) and 6.1 min (spin-polarised, 3 steps) on 4 vCPUs (Intel Xeon).", "Its runs, timed or not, include those on the perfect crystal, and any on an element, but not those behind its hull of competing phases."]}}